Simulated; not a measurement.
{"formula": "Ba2PtTiO6", "space_group": "Fm-3m", "property": "phonon spectrum", "method": {"name": "harmonic phonons by finite displacements in r²SCAN", "program": "The DFT code for the forces and phonopy 4.13 for the interpolation, with our own scripts for the force constants and sums", "known_error": "In our tests of r²SCAN on insulators without moments, the highest optical frequency at Γ, without any longitudinal shift, was typically 1.3% from the measured one (91 crystals) and the entropy at 298 K 1.2% (62), with nine in ten within about 6 and 4%, but one soft polar mode was 30% too low."}, "notes": ["The force constants are from frozen waves at 6 distinct wavevectors, on a superlattice that is at least 16 Å across.", "The LO–TO splitting is from Born charges and ε∞ found by perturbation theory with r²SCAN.", "The sums over the modes are given whether or not the crystal survives to each temperature, and leave out anharmonicity and thermal expansion.", "An instability between the calculated wavevectors could be missed, as could a weak one to a uniform strain.", "The Debye temperature is that of a Debye spectrum with the same mean frequency, and can lie far from the usual one, which rests on the sound waves.", "The dispersion's lines are in the reciprocal axes of the conventional cell, and run from Γ up to the wave that doubles the primitive cell. A point with * is interpolated, which is least sure for the lowest branches, and can make a real mode imaginary. At ζ = 0 the longitudinal modes have their shift for that direction.", "The values leave out spin–orbit coupling.", "The remaining notes are on the crystal's structure and ground state.", "In our tests on compounds of Rh, Ir, Pd, Pt or Au with oxygen or a halogen, the gap in r²SCAN was typically 30 to 50% narrower than HSE06's, which may itself be too wide."], "structure": {"cell": {"a": 8.018}, "sites": [["Ba", "8c", 0.25, 0.25, 0.25], ["Pt", "4a", 0, 0, 0], ["Ti", "4b", 0.5, 0.5, 0.5], ["O", "24e", 0.2536, 0, 0]], "relaxed_in": "r²SCAN", "starting_structure": "a calculated one from the Alexandria database"}, "values": {"has_imaginary_modes": false, "highest_frequency_cm-1": 749, "optical_frequencies_at_gamma_cm-1": [132, 132, 132, 142, 142, 142, 165, 165, 165, 243, 243, 243, 303, 303, 303, 317, 317, 317, 365, 365, 365, 492, 492, 492, 630, 630, 746], "frequencies_at_zone_boundary_cm-1": {"L": [96, 96, 103, 103, 108, 128, 161, 161, 186, 220, 220, 238, 260, 266, 296, 296, 302, 302, 336, 336, 366, 366, 414, 436, 516, 516, 629, 629, 712, 735], "X": [97, 97, 105, 105, 106, 143, 143, 162, 175, 185, 241, 259, 259, 266, 266, 297, 297, 319, 319, 328, 337, 337, 377, 414, 490, 490, 498, 631, 684, 739]}, "dispersion_cm-1": {"(ζ, 0, 0)": {"ζ = 0": [0, 0, 0, 132, 132, 132, 142, 142, 151, 165, 165, 165, 243, 243, 302, 303, 303, 303, 317, 317, 365, 365, 365, 420, 492, 492, 630, 630, 690, 746], "ζ = 1/2": [71, 71, 113, 113, 115, 120, 142, 142, 175, 176, 218, 218, 257, 257, 272, 287, 287, 316, 318, 318, 362, 362, 391, 422, 491, 491, 587, 631, 701, 741], "ζ = 1": [97, 97, 105, 105, 106, 143, 143, 162, 175, 185, 241, 259, 259, 266, 266, 297, 297, 319, 319, 328, 337, 337, 377, 414, 490, 490, 498, 631, 684, 739]}, "(ζ, ζ, 0)": {"ζ = 0": [0, 0, 0, 132, 132, 132, 142, 142, 151, 165, 165, 165, 243, 243, 302, 303, 303, 303, 317, 317, 365, 365, 365, 420, 492, 492, 630, 630, 690, 746], "ζ = 1/2": [79, 91, 100, 116, 120, 134, 147, 160, 173, 221, 223, 225, 263, 269, 274, 294, 299, 302, 326, 342, 361, 369, 397, 430, 491, 516, 606, 629, 705, 737], "ζ = 1": [97, 97, 105, 105, 106, 143, 143, 162, 175, 185, 241, 259, 259, 266, 266, 297, 297, 319, 319, 328, 337, 337, 377, 414, 490, 490, 498, 631, 684, 739]}, "(ζ, ζ, ζ)": {"ζ = 0": [0, 0, 0, 132, 132, 132, 142, 142, 151, 165, 165, 165, 243, 243, 302, 303, 303, 303, 317, 317, 365, 365, 365, 420, 492, 492, 630, 630, 690, 746], "ζ = 1/4*": [57, 57, 105, 122, 123, 123, 152, 152, 152, 194, 196, 196, 272, 272, 289, 290, 308, 308, 316, 316, 366, 366, 388, 431, 499, 499, 630, 630, 679, 749], "ζ = 1/2": [96, 96, 103, 103, 108, 128, 161, 161, 186, 220, 220, 238, 260, 266, 296, 296, 302, 302, 336, 336, 366, 366, 414, 436, 516, 516, 629, 629, 712, 735]}}, "density_of_states": {"bin_width_cm-1": 40, "percent_of_modes": [0, 2, 14, 9, 7, 6, 11, 12, 8, 5, 5, 0, 7, 1, 1, 4, 0, 3, 3]}, "mean_frequency_cm-1": 311, "mean_frequency_by_element_cm-1": {"Ba": 121, "Pt": 195, "Ti": 278, "O": 399}, "debye_temperature_of_the_mean_frequency_K": 597, "widest_gap_cm-1": 54, "branch_groups": [{"branches": 24, "range_cm-1": [0, 436], "kinetic_energy_percent": {"O": 51, "Ba": 25, "Ti": 12, "Pt": 12}}, {"branches": 4, "range_cm-1": [490, 633], "kinetic_energy_percent": {"O": 94}}, {"branches": 1, "range_cm-1": [678, 712], "kinetic_energy_percent": {"O": 94}}, {"branches": 1, "range_cm-1": [735, 749], "kinetic_energy_percent": {"O": 98}}], "zero_point_energy_meV_per_atom": 57.8, "vibrational_free_energy_meV_per_atom": {"50 K": 58, "100 K": 56, "200 K": 46, "298 K": 27, "600 K": -68, "1000 K": -251}, "vibrational_entropy_J_per_K_mol_atoms": {"50 K": 1.3, "100 K": 5.5, "200 K": 14.5, "298 K": 21.9, "600 K": 37.4, "1000 K": 49.7}, "isochoric_heat_capacity_J_per_K_mol_atoms": {"50 K": 3.3, "100 K": 9.2, "200 K": 16.8, "298 K": 20.2, "600 K": 23.5, "1000 K": 24.4}, "isochoric_specific_heat_at_298_K_J_per_g_K": 0.33, "mean_on_site_force_constant_N_per_m": {"Ba": 134, "Pt": 565, "Ti": 248, "O": 176}, "rms_displacement_along_one_axis_at_298_K_Å": {"Ba": 0.069, "Pt": 0.046, "Ti": 0.063, "O": 0.077}, "rms_displacement_along_one_axis_at_0_K_Å": {"Ba": 0.033, "Pt": 0.024, "Ti": 0.039, "O": 0.056}}, "ground_state": {"method": "r²SCAN", "program": "dft", "energy_above_hull_meV_per_atom": 19, "magnetic_order": "none"}, "notes_on_the_results": {"notes": ["The optical frequencies at Γ are without the shift of the longitudinal modes, which takes none above the highest.", "The zone's boundary is listed only where a wave doubles the cell. The softest mode there has 87% of its kinetic energy on Ba, and moves the atoms mostly across the wavevector. Ba moves furthest."]}, "run_times": {"this_property": ["r²SCAN single point (10 atoms, 256 k-points): 9 s on 4 vCPUs (AMD EPYC).", "r²SCAN single point, 24 runs: from 9 s (10 atoms, 256 k-points) to 41 s (40 atoms, 64 k-points) on 16 vCPUs (AMD EPYC), summing to 9.1 min.", "r²SCAN DFPT permittivity and Born charges with their ground state (10 atoms, 6×6×6 k-mesh, further k-points of its own for the field's response): 16 s on 16 vCPUs (AMD EPYC).", "phonopy, phonon spectrum and thermal properties from given force constants (10 atoms): 2 s on 4 vCPUs (AMD EPYC).", "phonopy, phonon density of states from given force constants (10 atoms): 3 s on 4 vCPUs (AMD EPYC).", "phonopy, phonon dispersion from given force constants (10 atoms): 2 s on 4 vCPUs (AMD EPYC).", "Together these used 2.5 vCPU-hours."]}}